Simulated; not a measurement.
{"series": "CHC* → C2* + H* on Ru(0001)", "what_changes": "the layer that covers the face", "about": "These values are gathered from the members' own records, and the series may have further members that aren't given here. A pair of members is compared in the methods that have both. The methods disagree on it if two put it in opposite orders, each by more than any stated margin, and it's otherwise too close to tell if one is within that margin. Signs are counted likewise. A percentage is null where the mean size is within the margin. Agreement between methods doesn't show that they're right.", "quantities": [{"quantity": "the top above the reactants, in eV", "methods_and_checks": ["Plane-wave PAW DFT. rev-vdW-DF2 made the structures and vibrations, from starts that learned potentials proposed, and r²SCAN+rVV10, optB88-vdW and RPBE are single points on those structures. optB88-vdW is close kin to rev-vdW-DF2, so their agreement shows little. RPBE has no dispersion, so it binds large fragments too weakly, to the slab and to each other. A star marks what is adsorbed. Energies are electronic, with no zero-point energy unless they say so. PET-MAD ran with D3 dispersion. A covered cell keeps its whole layer, and no barrier to getting through that is counted. Against 15 barriers of small molecules on Ru, Rh, Ir and NiAl, derived from measurements (three are those of functionals that match molecular beams, one of them RPBE), the mean absolute error was 0.41 eV (46% of the mean size) in rev-vdW-DF2, 0.50 (55%) in r²SCAN+rVV10, 0.35 (39%) in optB88-vdW and 0.16 (18%) in RPBE. On average rev-vdW-DF2 put the 7 from the gas 0.56 eV (77%) too low, the 5 splittings on the surface 0.29 eV (31%) too low and the 3 recombinations 0.28 eV (22%) too high. In rev-vdW-DF2, 29 differences between them of over 0.2 eV (0.87 on average) were 58% off, and 86% had the right sign. So rev-vdW-DF2 missed our pass mark (0.2 eV and 25%, with differences under 50% off and 85% right in sign). RPBE met it. Trends between faces are barely tested. No measured case had a halogen, a precursor or a large ligand, or was on Mo or a silicide. That check is of clean faces. Among spectators only two values were checked, water's binding among O on Ru and CO's barrier to burning among O on Rh (with 0.44 of a layer, against the measured 0.5), and the mean absolute error was 0.18 eV (20% of the mean size) in rev-vdW-DF2, 0.33 (37%) in r²SCAN+rVV10, 0.18 (21%) in optB88-vdW and 0.27 (30%) in RPBE. These are too few for a pass."], "members": [{"member": "none", "rev-vdW-DF2": 1.31, "r²SCAN+rVV10": 1.31, "optB88-vdW": 1.35, "RPBE": 1.37}, {"member": "CN*, 4 in the cell, or 3.9 a nm²", "rev-vdW-DF2": 1.42, "r²SCAN+rVV10": 1.45, "optB88-vdW": 1.41, "RPBE": 1.45}, {"member": "O*, 4 in the cell, or 3.9 a nm²", "note": "Its own record lists doubts. ", "rev-vdW-DF2": 1.43, "r²SCAN+rVV10": 1.47, "optB88-vdW": 1.47, "RPBE": 1.47}, {"member": "N*, 6 in the cell, or 5.9 a nm²", "note": "Its own record lists doubts. ", "rev-vdW-DF2": 1.76, "r²SCAN+rVV10": 1.8, "optB88-vdW": 1.81, "RPBE": 1.79}, {"member": "CO*, 8 in the cell, or 7.9 a nm²", "rev-vdW-DF2": 1.66, "r²SCAN+rVV10": 1.7, "optB88-vdW": 1.72, "RPBE": 1.72}, {"member": "F*, 12 in the cell, or 11.8 a nm²", "note": "Its own record lists doubts. ", "rev-vdW-DF2": 1.88, "r²SCAN+rVV10": 1.85, "optB88-vdW": 1.96, "RPBE": 2.08}], "agreement": {"margin": 0.05, "all methods but RPBE": {"on_each_member's_sign": {"agree": 6, "disagree": 0}, "on_each_pair's_order": {"agree": 13, "disagree": 0, "too_close_to_tell": 2}}, "all methods": {"on_each_member's_sign": {"agree": 6, "disagree": 0}, "on_each_pair's_order": {"agree": 13, "disagree": 0, "too_close_to_tell": 2}}, "r²SCAN+rVV10 against rev-vdW-DF2": {"on_each_member's_sign": {"agree": 6, "disagree": 0}, "on_each_pair's_order": {"agree": 13, "disagree": 0, "too_close_to_tell": 2}, "mean_difference": 0.02, "mean_absolute_difference_as_percent_of_the_mean_size": 1.9, "mean_absolute_difference_in_changes_between_members_as_percent_of_their_mean_size": 11.7}, "optB88-vdW against rev-vdW-DF2": {"on_each_member's_sign": {"agree": 6, "disagree": 0}, "on_each_pair's_order": {"agree": 14, "disagree": 0, "too_close_to_tell": 1}, "mean_difference": 0.0433, "mean_absolute_difference_as_percent_of_the_mean_size": 3.0, "mean_absolute_difference_in_changes_between_members_as_percent_of_their_mean_size": 12.7}, "RPBE against rev-vdW-DF2": {"on_each_member's_sign": {"agree": 6, "disagree": 0}, "on_each_pair's_order": {"agree": 14, "disagree": 0, "too_close_to_tell": 1}, "mean_difference": 0.07, "mean_absolute_difference_as_percent_of_the_mean_size": 4.4, "mean_absolute_difference_in_changes_between_members_as_percent_of_their_mean_size": 23.4}}}]}